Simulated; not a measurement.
{"material": "amorphous Ge₃₂Te₄₇Se₂₁", "family": "selector and phase-change alloys", "design": {"base": "Te", "second": "Se", "second_percent": 21, "third": "Ge", "third_percent": 32, "fourth": null, "fourth_percent": 0}, "nominal_atomic_percent": {"Ge": 32.0, "Se": 21.0, "Te": 47.0}, "method": "One cell of this glass, which learned potentials quenched from the melt and DFT then relaxed. One cell's values scatter about the glass's. The melts were cooled under a load, which was chosen to bring six trial glasses near their measured densities. So fast a quench leaves more disorder than a real glass has, and the composition may really crystallise or unmix. VASP then calculated the cells in r²SCAN+rVV10 at one k-point, without spin. A cell counts as relaxed if no force is over 0.15 eV/Å. A learned potential proposes how the ions follow a strain or a field, and directions in which it slides are pinned. That can leave one cell's modulus a fifth too high. The moduli are Voigt's averages, an upper bound. Neighbours are counted within 0.4 Å of the sum of their covalent radii but not across four-membered rings, and their means are over the atoms. The mean bond length averages each kind of bond's median. The formation energy is from the elements' crystals and molecules, whose runs had their own cutoff and k-meshes, with no correction. The electrons' responses are plain r²SCAN's. The spectrum is of independent electrons on a finer mesh, with the empty bands raised by HSE06's shift. Tauc's line is fitted where α is 100,000 to 400,000 per cm. The index is at 1550 nm, from that spectrum alone. The index leaves out the defects' absorption, below the Tauc gap or under 0.25 eV in r²SCAN. A nearly gapless cell's index can be a fifth from the others'.", "check_against_measurements": {"summary": "Against measurements on chalcogenide films and glasses, this method's mean error, and its root-mean-square error in a change, were: density 3% low and 4% (32 cases, and 1 with no value); Young's modulus 14% low and 20% (32 cases); index 7% high and 11% (18 cases); dielectric constant κ 4% high and 24% (8 cases, and 2 with no value); Tauc gap 22% low and 29% (27 cases). Over amorphous materials of all sorts, they were 1% high and 2% for 50 bond lengths, and 1% high and 13% for 53 coordination numbers. Between like materials the Tauc gap did no better than predicting no change. There were too few cases to judge dielectric constant κ. No formation energy or thermal conductivity was compared.", "properties": {"density": {"bar": "met", "least_change_taken_as_resolved": "10%"}, "Young's modulus": {"bar": "missed, with an error in a change of 20%, against a bar of 13% and 44% for predicting no change", "least_change_taken_as_resolved": "22%"}, "refractive index": {"bar": "missed, with an error in a change of 11%, against a bar of 3.5% and 22% for predicting no change", "least_change_taken_as_resolved": "13%"}, "mean bond length": {"bar": "missed, with an error in a change of 2.7% among films, against a bar of 2% and 22% for predicting no change", "least_change_taken_as_resolved": "4%"}, "mean coordination number": {"bar": "missed, with an error in a change of 13% (15% among films), against a bar of 10% and 69% for predicting no change", "least_change_taken_as_resolved": "17%"}}, "failed": {"Tauc gap, between like materials": "an error in a change of 29%, against a bar of 9% and 24% for predicting no change"}}, "atoms_in_the_cell": {"Ge": 32, "Se": 21, "Te": 47}, "density_g_per_cm3": 5.047, "youngs_modulus_gpa": 19.979, "mean_coordination": 2.66, "mean_bond_length_angstrom": 2.578, "formation_energy_ev_per_atom": -0.018, "static_dielectric_constant": 19.668, "refractive_index": 3.802, "tauc_gap_ev": 0.549, "bulk_modulus_gpa": 16.588, "shear_modulus_gpa": 7.689, "electronic_dielectric_constant": 11.947, "hse06_gap_between_levels_at_gamma_ev": 0.806, "failures": [], "structure_from_the_learned_potential": {"cubic_cell_side_angstrom": 14.805, "positions_angstrom": {"Ge": [[3.971, 6.811, 8.215], [9.118, 12.079, 11.62], [1.854, 7.683, 4.846], [7.026, 8.116, 7.503], [3.078, 10.121, 8.405], [4.597, 5.096, 5.315], [10.221, 0.521, 11.595], [7.665, 6.59, 3.92], [12.823, 11.918, 9.534], [4.923, 12.938, 10.619], [1.874, 5.309, 12.832], [6.632, 1.586, 10.942], [10.129, 14.452, 4.578], [1.926, 13.507, 5.514], [4.07, 2.434, 13.816], [0.108, 10.457, 1.042], [14.657, 11.099, 6.94], [0.478, 2.005, 13.254], [13.531, 1.674, 3.477], [9.6, 3.407, 9.708], [5.504, 14.521, 5.757], [3.066, 11.756, 1.556], [6.74, 9.381, 1.882], [11.063, 11.145, 6.12], [12.831, 6.924, 1.673], [6.094, 4.166, 1.539], [12.352, 12.996, 2.684], [7.379, 11.174, 13.288], [8.805, 1.196, 6.052], [1.434, 4.647, 6.58], [7.378, 2.898, 4.914], [12.431, 13.042, 12.782]], "Se": [[10.001, 13.721, 13.423], [2.234, 8.011, 9.241], [10.218, 2.836, 12.01], [3.784, 4.054, 12.111], [3.76, 13.768, 7.132], [5.911, 7.121, 9.467], [3.961, 3.177, 1.296], [2.179, 5.058, 4.337], [7.676, 8.967, 4.069], [7.95, 3.051, 2.59], [9.471, 12.123, 4.607], [5.498, 6.105, 2.875], [3.394, 4.516, 8.0], [4.224, 7.632, 5.949], [2.03, 10.361, 6.251], [7.325, 14.63, 7.264], [1.105, 11.58, 2.953], [11.016, 12.571, 7.959], [8.292, 14.803, 10.313], [13.771, 9.759, 8.615], [12.213, 14.526, 10.671]], "Te": [[11.365, 10.633, 11.534], [6.225, 13.098, 3.67], [4.164, 9.496, 2.298], [12.095, 5.427, 14.471], [6.097, 8.927, 12.947], [1.598, 1.308, 4.734], [6.935, 11.648, 9.483], [10.672, 2.065, 7.678], [13.105, 0.927, 14.208], [7.159, 4.748, 14.044], [12.436, 11.03, 0.674], [0.26, 2.369, 6.895], [7.989, 11.494, 1.036], [13.421, 4.875, 3.248], [1.842, 11.329, 14.078], [12.614, 5.927, 5.634], [0.079, 6.882, 7.032], [2.521, 7.77, 13.256], [4.89, 2.15, 4.903], [0.164, 2.539, 10.748], [10.424, 8.667, 6.542], [2.493, 0.368, 13.691], [9.421, 6.684, 11.663], [0.407, 7.913, 1.66], [5.459, 13.0, 13.163], [5.512, 10.459, 7.376], [10.702, 5.712, 9.4], [7.723, 7.64, 0.019], [10.064, 14.714, 1.969], [12.593, 14.746, 5.326], [7.033, 3.879, 9.815], [10.866, 8.419, 2.422], [0.818, 4.029, 0.048], [14.345, 14.587, 1.599], [2.669, 11.622, 10.46], [9.056, 9.207, 8.836], [7.711, 5.235, 6.161], [11.698, 7.678, 12.917], [0.27, 13.523, 7.69], [6.639, 1.798, 13.623], [11.196, 2.436, 2.326], [4.227, 14.067, 2.031], [4.452, 0.642, 9.973], [14.778, 5.37, 11.061], [0.031, 8.416, 12.252], [13.272, 10.706, 4.764], [9.57, 5.916, 2.311]]}}, "structure_relaxed_by_dft": {"cubic_cell_side_angstrom": 14.863, "positions_angstrom": {"Ge": [[3.988, 6.864, 8.234], [9.369, 12.092, 11.6], [1.782, 7.804, 4.872], [7.038, 8.168, 7.584], [3.012, 10.169, 8.406], [4.618, 5.238, 5.211], [10.236, 0.423, 11.669], [7.686, 6.702, 3.959], [12.908, 11.958, 9.572], [4.827, 12.968, 10.661], [1.91, 5.312, 12.825], [6.629, 1.585, 11.054], [10.115, 14.457, 4.619], [1.958, 13.64, 5.379], [4.08, 2.512, 13.908], [0.044, 10.522, 1.007], [14.733, 11.185, 6.872], [0.452, 1.983, 13.333], [13.546, 1.65, 3.651], [9.648, 3.31, 9.732], [5.501, 14.649, 5.789], [3.024, 11.838, 1.541], [6.792, 9.455, 1.893], [11.093, 11.107, 6.134], [12.897, 6.894, 1.779], [6.114, 4.237, 1.565], [12.346, 13.042, 2.661], [7.535, 11.237, 13.241], [8.835, 1.185, 6.08], [1.513, 4.706, 6.597], [7.42, 2.987, 5.031], [12.673, 13.028, 12.781]], "Se": [[10.218, 13.66, 13.491], [2.186, 8.034, 9.221], [10.192, 2.75, 12.066], [3.815, 4.034, 12.102], [3.723, 13.867, 7.091], [5.881, 7.227, 9.55], [3.856, 3.484, 1.235], [2.169, 5.177, 4.331], [7.685, 9.083, 4.12], [7.995, 3.183, 2.673], [9.482, 12.106, 4.641], [5.525, 6.243, 2.854], [3.481, 4.554, 7.986], [4.216, 7.714, 5.958], [2.066, 10.441, 6.207], [7.316, 14.693, 7.299], [1.031, 11.649, 2.925], [11.077, 12.542, 7.979], [8.199, 14.73, 10.546], [13.98, 9.856, 8.633], [12.19, 14.508, 10.637]], "Te": [[11.587, 10.576, 11.564], [6.225, 13.227, 3.72], [4.192, 9.572, 2.194], [12.077, 5.37, 14.669], [6.449, 8.878, 12.884], [1.644, 1.396, 4.599], [6.811, 11.672, 9.491], [10.744, 1.876, 7.772], [13.123, 0.867, 14.273], [7.177, 4.887, 14.118], [12.434, 11.15, 0.575], [0.344, 2.409, 6.815], [8.031, 11.552, 0.987], [13.514, 4.808, 3.319], [1.82, 11.351, 14.114], [12.701, 5.778, 5.719], [0.077, 6.904, 7.085], [2.617, 7.742, 13.227], [4.906, 2.229, 5.007], [0.283, 2.551, 10.825], [10.45, 8.636, 6.647], [2.531, 0.403, 13.816], [9.454, 6.734, 11.629], [0.375, 7.975, 1.628], [5.432, 12.894, 13.197], [5.438, 10.555, 7.394], [10.792, 5.611, 9.476], [7.906, 7.692, 0.107], [10.073, 14.791, 2.001], [12.576, 14.664, 5.416], [7.079, 3.799, 9.788], [10.964, 8.432, 2.512], [0.867, 4.024, 0.044], [14.371, 14.684, 1.651], [2.541, 11.711, 10.409], [9.054, 9.235, 8.921], [7.658, 5.406, 6.251], [11.695, 7.598, 13.04], [0.281, 13.655, 7.537], [6.646, 1.898, 13.754], [11.215, 2.448, 2.469], [4.233, 14.144, 2.026], [4.436, 0.649, 10.076], [14.762, 5.367, 11.161], [0.06, 8.377, 12.38], [13.308, 10.653, 4.744], [9.606, 5.935, 2.367]]}}, "run_times": ["melt and quench on a learned NEP in LAMMPS, and an anneal on PET-MAD-S 1.6, 6 runs (100 atoms): 1,175 to 1,638 s each on 4 vCPUs (AMD EPYC).", "r²SCAN+rVV10 relaxation in VASP, 6 runs (100 atoms): 725 to 1,711 s each on 16 vCPUs (AMD EPYC, Intel Xeon).", "r²SCAN response to a field in VASP, 4 runs (100 atoms): 2,017 to 3,045 s each on 16 vCPUs (AMD EPYC, Intel Xeon).", "r²SCAN+rVV10 force constants in VASP, 4 runs (100 atoms): 736 to 929 s each on 16 vCPUs (AMD EPYC).", "r²SCAN+rVV10 elastic constants in VASP, 5 runs (100 atoms): 1,238 to 1,936 s each on 16 vCPUs (AMD EPYC).", "HSE06 levels in VASP, 4 runs (100 atoms): 181 to 525 s each on 16 vCPUs (AMD EPYC, Intel Xeon).", "r²SCAN optical spectrum in VASP, 4 runs (100 atoms): 535 to 750 s each on 16 vCPUs (AMD EPYC, Intel Xeon).", "r²SCAN+rVV10 elastic constants in VASP, with no result: 385 s on 16 vCPUs (AMD EPYC)."]}